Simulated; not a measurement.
{"formula": "MnCrN2", "space_group": "I-42d", "property": "orbital make-up of the electronic states", "method": {"name": "r²SCAN, with Löwdin's projections of the states", "program": "our DFT code", "known_error": "In our tests on 61 crystals, our DFT code and VASP agreed within 0.05 eV on a centre and 1 point on a share nine times in ten, but another choice of orbitals often changes a share by 10 to 60% of itself, and typically moves a centre by 0.1 eV, or by 0.3 for an early metal's d and 0.7 for a metal's p."}, "notes": ["Our DFT code projects the states on free atoms' orbitals, made orthogonal by Löwdin's method, and our own script averages over energy, so counts and shares are approximate.", "A shell's centre is the mean energy of the middle 80% of its filled states, over all its element's atoms, and its marks are the means around their 10% and 90% points. Its count includes its share of the bonds, so a formally empty shell has one too.", "What a shell has below the lowest energy that is counted, as in the 2s bands of N, O and F, is left out, so its count can be short.", "Energies are from the Fermi level, and states are counted down to −12 eV. A shell may have gaps between its marks, so its centre is a mean and needn't be a level. Weight in a distant band can pull a mark far out, and the centre too.", "Densities of states are of both spins, and are converged to about 5%, except beside narrow peaks and in dips. Those at the Fermi level are averaged over about 0.1 eV, so beside a steep edge they take in its tail.", "The rest of the states lies in shells that aren't named, such as most elements' outer s, or in no orbital, as between the atoms. Most metals' empty p shells aren't projected on, so their neighbours' counts and shares take in part of that weight.", "The remaining notes are on the crystal's structure and ground state.", "r²SCAN can give a metal moments that are too large, or that the real one lacks, and can choose the wrong order."], "structure": {"cell": {"a": 4.474, "c": 8.836}, "sites": [["Mn", "4a", 0, 0, 0], ["Cr", "4b", 0, 0, 0.5], ["N", "8d", 0.2761, 0.25, 0.125]], "relaxed_in": "r²SCAN", "starting_structure": "a calculated one from the Alexandria database"}, "values": {"filled_shells": {"Mn 3d": {"electrons_per_atom": 5.3, "centre_eV": -3.28, "lower_mark_eV": -5.9, "upper_mark_eV": -1.2}, "Cr 3d": {"electrons_per_atom": 4.4, "centre_eV": -3.59, "lower_mark_eV": -6.4, "upper_mark_eV": -0.9}, "N 2p": {"electrons_per_atom": 4.2, "centre_eV": -5.03, "lower_mark_eV": -6.5, "upper_mark_eV": -2.2}}, "states_at_the_fermi_level_per_eV_per_atom": 0.14, "mean_states_per_eV_per_atom_in_ranges_from_the_fermi_level": {"−1.5 to 0 eV": 0.41, "−0.3 to 0 eV": 0.19, "0 to 0.3 eV": 0.13, "0 to 1.5 eV": 0.54}, "shares_at_the_fermi_level_percent": {"Cr 3d": 43, "N 2p": 27, "Mn 3d": 22, "the rest": 8}, "states_at_the_fermi_level_per_eV_per_atom_of_its_element": {"Mn 3d": 0.12, "Cr 3d": 0.24, "N 2p": 0.074}}, "ground_state": {"method": "r²SCAN", "program": "our DFT code", "energy_above_hull_meV_per_atom": 98, "magnetic_order": "ferrimagnetic"}, "notes_on_the_results": {"notes": ["Within 1.5 eV of the Fermi level the density of states, per eV and atom and averaged over about 0.1 eV, is highest (0.90) at +0.90 eV. Within 1.5 eV of the Fermi level it is lowest (0.12) at +0.15 eV."]}, "run_times": {"this_property": ["Our DFT code, r²SCAN single point with density of states (8 atoms, 9×9×9 k-mesh, 17×17×17 k-mesh for the density of states, spin-polarised): 1.9 min on 16 vCPUs (Intel Xeon)."]}}